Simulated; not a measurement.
{"formula": "Rb8PaO6", "space_group": "R-3", "property": "relaxed structure and formation energy", "method": {"name": "r²SCAN+rVV10", "program": "dft", "known_error": "On compounds of Pa to Cm in our tests, with or without rVV10, it missed over 50 measured formation enthalpies by 0.07 to 0.08 eV per atom and 147 volumes by 2.2% on average. Its competing phases and elements may have used any of our builds. Put on one zero, their energies agreed within 0.13 meV per atom in nine of ten, but about one magnetic run in fifty ended in another state."}, "notes": ["A learned potential took the relaxation's first steps, and DFT finished it. No distortion of lower symmetry was looked for, except any that an order of spins or orbitals brings, so the crystal may be unstable against one.", "The values with spin–orbit coupling rest on a further run, with no atom moved. All the others leave it out. With Pa to Cm we haven't tested the coupling's effect on the formation energy against measurement, and it can differ much between functionals and between programs.", "The hull is built from a list of measured and predicted phases of these elements, in the same method. Most of those were relaxed by a learned potential and then loosely by DFT, which in a few left the potential's cell as it was.", "In our tests the cohesive energies of Th to Cm missed by up to 1 eV per atom.", "The states at the Fermi level are averaged over about 0.1 eV.", "A label such as Rb1 counts that element's sites, in the structure's order.", "The formation energy is relative to bcc Rb, tetragonal Pa and O₂ molecules.", "Our list of phases has no other structure of this formula, so none was compared.", "Few compounds of Pa have been made, so a missing competing phase is likelier than usual.", "Protactinium has no stable isotope, so this crystal is radioactive."], "caution": "Some of these results are doubtful; see the notes after them.", "values": {"formation_energy_eV_per_atom": -1.889, "energy_above_hull_meV_per_atom": 0, "cohesive_energy_eV_per_atom": 3.93, "band_gap_eV": 0.0, "states_at_fermi_level_per_eV_per_atom": 0.12, "unenhanced_sommerfeld_coefficient_mJ_per_K2_per_mol_of_atoms": 0.28, "density_g_per_cm3": 3.74, "volume_Å3_per_atom": 29.95, "magnetic_order": "none", "formation_energy_with_spin_orbit_eV_per_atom": -1.897, "band_gap_with_spin_orbit_eV": 0.0, "states_at_fermi_level_with_spin_orbit_per_eV_per_atom": 0.12, "dimensions_of_bonding": 2, "is_polar": false, "nearest_neighbours_Å": {"Pa–O": 2.23, "Rb–O": 2.64}, "neighbours": {"Rb1": "6 O at 2.89 Å", "Rb2": "3 O (2 at 2.64 and 1 at 2.98 Å, the nearest two 72° apart) [RbO₃, with angles of 72 and 104°]", "Pa": "6 O at 2.23 Å [PaO₆ octahedron]", "O": "1 Pa at 2.23 Å and 5 Rb (2 at 2.64, 2 at 2.89 and 1 at 2.98 Å)"}, "shortest_distances_of_other_pairs_Å": {"Rb–Rb": 3.55, "Rb–Pa": 3.71}, "lowest_mixture_of_other_formulas": [{"formula": "Rb3PaO4", "space_group": "P2/c", "share_of_atoms": 0.533, "formation_energy_eV_per_atom": -2.667, "structure_is_by_analogy": true}, {"formula": "Rb2O", "space_group": "Fm-3m", "share_of_atoms": 0.32, "formation_energy_eV_per_atom": -1.123, "structure_is_from": "the Materials Project"}, {"formula": "Rb9O2", "space_group": "P2_1/m", "share_of_atoms": 0.147, "formation_energy_eV_per_atom": -0.624, "structure_is_from": "the Materials Project"}], "energy_above_that_mixture_meV_per_atom": -16}, "structure": {"cell": {"a": 6.849, "c": 33.173}, "sites": [["Rb", "6c", 0, 0, 0.3333], ["Rb", "18f", 0, 0.3582, 0.0839], ["Pa", "3a", 0, 0, 0], ["O", "18f", 0, 0.7387, 0.04]], "relaxed_in": "r²SCAN+rVV10", "before_relaxation": {"source": "a calculated one from the Alexandria database", "space_group": "R-3", "cell": {"a": 7.003, "c": 33.341}, "sites": [["Rb", "6c", 0, 0, 0.3333], ["Rb", "18f", 0.0001, 0.3465, 0.0855], ["Pa", "3a", 0, 0, 0], ["O", "18f", 0, 0.743, 0.0403]]}}, "notes_on_the_results": {"notes": ["The strongest bonds, judged by their lengths, form layers, and the shortest contact between those is Rb–Rb at 5.92 Å.", "The relaxed crystal is itself among the listed phases, one from Alexandria.", "No moments survive from a start with parallel spins.", "r²SCAN puts the filled 5f levels of protactinium too high and the empty ones too low, which can close a gap. Such salts are usually insulators, so the real crystal may well have a gap."]}, "run_times": {"relaxation_and_ground_state": ["The learned potential PET-MAD, first guess at the structure, which DFT may not use (15 atoms): 8 s on 4 vCPUs (AMD EPYC).", "r²SCAN+rVV10 single point (15 atoms, 25 k-points, spin-polarised): 28 s on 4 vCPUs (Intel Xeon).", "r²SCAN+rVV10 single point, 2 runs (15 atoms, 81 k-points, light settings): 8 s (spin-polarised) and 8 s on 16 vCPUs (Intel Xeon).", "r²SCAN+rVV10 relaxation, 2 runs (15 atoms): 14 s (242 k-points, 2 steps) and 25 s (108 k-points, 7 steps) on 16 vCPUs (Intel Xeon).", "r²SCAN+rVV10 single point with band energies (15 atoms, 108 k-points, bands at 98 k-points): 22 s on 16 vCPUs (Intel Xeon).", "r²SCAN+rVV10 single point with density of states (15 atoms, 49 k-points, 392-point k-mesh for the density of states): 11 s on 16 vCPUs (Intel Xeon).", "r²SCAN+rVV10+SOC single point with density of states (15 atoms, 49 k-points, 392-point k-mesh for the density of states): 47 s on 16 vCPUs (Intel Xeon).", "Together these used 38 vCPU-minutes."]}}